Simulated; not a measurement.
{"material": "Pm-3m VRh₃(110) on P2₁3 CoSi(110)", "family": "joints between two conductors", "design": {"substrate": "CoSi", "film": "VRh3", "fit": 1}, "method": "One abrupt interface between two stoichiometric slabs in vacuum, at 0 K, with the film strained to the substrate. Indices are on the axes of each space group's standard setting. Each crystal was relaxed beforehand in r²SCAN+rVV10 in VASP. The learned potential PET-MAD ranked its faces and endings, and with D3 chose the arrangement, and but for magnetic metals and some other magnets set the film's thinning and inner displacements and each slab's far face, which DFT holds as they are. r²SCAN+rVV10 in our DFT code (PAW, 480 eV, dipole correction) relaxed up to 6 Å on each side of the interface, and the same atoms of each slab alone, for up to three pairs of endings. The values are those of the pair with the highest work of separation less the cost of its two cuts, which is the potential's less what the bare slabs gain in DFT.", "check_against_measurements": {"summary": "The works were compared with published values for 30 pairs. The 6 pairs of solid elements, whose values rest on estimated surface energies, were 0.27 J/m² off (root mean square), but the 24 of a metal on a carbide, nitride or boride, mostly measured as liquid drops and then raised by 28% (the median by which the solid metals' calculated surface energies exceed their liquids' measured surface tensions), were 1.3 J/m² too high on average, and their differences hardly beat predicting none (1.15 against 1.26 J/m²). The work functions of 41 faces, nearly all of elements, were 0.31 eV off, and 0.11 eV too low on average. Works between other compounds, and the distance, are unchecked. About a fifth of the library was added after this comparison: most of its magnets, ordered alloys and semimetals, every crystal of over 24 atoms, and those with Pr, Nd or a noble gas.", "properties": {"work of separation": {"bar": "missed, with an error in a change of 1.18 J/m², against a bar of 0.45 and 1.44 for predicting no change", "least_change_taken_as_resolved": "1.45 J/m²"}, "contact potential": {"bar": "missed, with an error in a change of 0.41 eV, against a bar of 0.30 and 0.82 for predicting no change", "least_change_taken_as_resolved": "0.45 eV"}}}, "warnings": ["Nothing tests how far the two crystals would react in time, or whether this interface could be grown. Other faces, endings or oxygen contents can give very different values."], "caution": "Some of these results are doubtful; see the notes after them.", "substrate": {"formula": "CoSi", "space_group": "P2_13", "lattice_lengths_A": [4.376, 4.376, 4.376], "face": "(110)", "cells_in_the_ending": 1, "outer_planes_before_relaxing": "Si, CoSi at 0.6 Å, Co₂ at 1.4 Å, CoSi at 2.1 Å", "on_the_relaxed_bare_face": "each element's outermost atom lies at a depth of 0.0 Å for Si and 0.6 Å for Co", "bare_work_function_eV": 5.1}, "film": {"formula": "VRh3", "space_group": "Pm-3m", "lattice_lengths_A": [3.769, 3.769, 3.769], "face": "(110)", "cells_in_the_ending": 1, "outer_planes_before_relaxing": "Rh, VRh at 1.3 Å, Rh₂ at 2.7 Å (the cut goes through a plane of Rh₂, and leaves it partly filled, with Rh)", "on_the_relaxed_bare_face": "each element's outermost atom lies at a depth of 0.0 Å for Rh and 1.3 Å for V", "note": "The lattice lengths are the unstrained crystal's, and the bare levels the strained film's.", "bare_work_function_eV": 4.21}, "fit": "4 cells of VRh₃(110) on 3 of CoSi(110), with [001] along [1-11], in 81.2 Å² and 176 atoms; the film is strained by +0.5% and +0.5% in the plane and −0.1% along its normal", "values": {"work_of_separation_J_per_m2": 4.48, "shortest_distance_across_A": 2.24, "contact_potential_eV": -0.9}, "standard_errors": {"work_of_separation_J_per_m2": 0.17, "contact_potential_eV": 0.07, "shortest_distance_across_A": 0.06}, "definitions": {"work_of_separation_J_per_m2": "The energy to part the interface into two relaxed slabs, with the film still strained.", "shortest_distance_across_A": "The shortest distance between an atom of the substrate and one of the film.", "contact_potential_eV": "The film's work function less the substrate's, on the bare faces that join.", "standard_errors": "Rough allowances for tied endings, a field in a slab, charge in r²SCAN's bands or a semimetal's gap on the k-mesh. They aren't statistical, and leave out the method's own error."}, "search": ["the learned potential PET-MAD, with D3's dispersion, relaxed 32 placings of 3 pairs of endings, and has a work of separation of 4.77 J/m² for this one", "CoSi ends, before relaxing and in one cell of its face, in Si, CoSi at 0.6 Å, Co₂ at 1.4 Å, CoSi at 2.1 Å", "VRh₃ ends, before relaxing and in one cell of its face, in Rh, VRh at 1.3 Å, Rh₂ at 2.7 Å (the cut goes through a plane of Rh₂, and leaves it partly filled, with Rh)"], "other_endings": ["in the same DFT with VRh₃ ending in Rh₂, VRh at 1.3 Å, Rh₂ at 2.7 Å, which ranks 0.06 J/m² behind: contact potential −0.78 eV and work of separation 4.22 J/m², with a bare work function of 4.32 eV for VRh₃ and Rh–Si nearest across (its joined cell's furthest atom, of Si, moved 1.89 Å; less sure, for a rearranged joined cell and the start of a reaction or of mixing)", "in the same DFT with VRh₃ ending in VRh, Rh₂ at 1.3 Å, VRh at 2.7 Å, which ranks 0.14 J/m² behind: contact potential −0.76 eV and work of separation 4.13 J/m², with a bare work function of 4.35 eV for VRh₃ and V–Co nearest across (its joined cell's furthest atom, of Si, moved 1.61 Å; less sure, for a rearranged joined cell)", "another pair of endings ties with the first, in this ranking or in the potential's alone, so its values could have come first"], "bonding": "shortest distance across 2.24 Å (Rh–Si, the film's atom first); contacts within 1.17 times their covalent radii and 0.7 Å of both atoms' shortest: Rh–Si 27.1 per nm² at 2.24–2.95 Å, Rh–Co 19.7 per nm² at 2.39–3.00 Å, V–Si 6.2 per nm² at 2.44–2.98 Å, V–Co 2.5 per nm² at 2.53–2.89 Å", "structure": {"cell_A": [[4.376, 6.188, 0.0], [-8.752, 6.188, 0.0], [0.0, 0.0, 38.4]], "symbols": "Si Co Si Co Co Co Si Si Si Co Si Co Co Co Si Si Si Co Si Co Co Co Si Si Si Co Si Co Co Co Si Si Si Co Si Co Co Co Si Si Si Co Si Co Co Co Si Si Si Co Si Co Co Co Si Si Si Co Si Co Co Co Si Si Si Co Si Co Co Co Si Si Si Co Si Co Co Co Si Si Si Co Si Co Co Co Si Si Si Co Si Co Co Co Si Si Rh V Rh Rh Rh V Rh Rh Rh V Rh Rh Rh V Rh Rh Rh V Rh Rh Rh V Rh Rh Rh V Rh Rh Rh V Rh Rh Rh V Rh Rh Rh V Rh Rh Rh V Rh Rh Rh V Rh Rh Rh V Rh Rh Rh V Rh Rh Rh V Rh Rh Rh V Rh Rh Rh V Rh Rh Rh V Rh Rh Rh V Rh Rh Rh V Rh Rh", "substrate_atoms": 96, "positions_from_the_learned_potential_A": [[-1.73, 6.06, 6.5], [-3.89, 11.71, 7.08], [-2.64, 9.84, 7.06], [-0.49, 9.35, 7.72], [-2.63, 7.71, 7.89], [-6.1, 5.31, 8.64], [-0.4, 7.2, 8.4], [-3.97, 10.84, 9.15], [-1.78, 9.26, 9.51], [-3.91, 8.62, 10.11], [-2.6, 6.78, 10.08], [-0.47, 6.19, 10.76], [-2.65, 10.83, 11.0], [-1.72, 8.39, 11.64], [-4.79, 4.06, 11.63], [-3.97, 7.74, 12.21], [-1.78, 6.19, 12.6], [-3.91, 11.72, 13.13], [-2.58, 9.85, 13.18], [-0.45, 9.26, 13.84], [-2.64, 7.73, 14.08], [-6.05, 5.29, 14.67], [-0.39, 7.13, 14.81], [-3.97, 10.83, 15.21], [-1.74, 9.2, 15.72], [-3.93, 8.63, 16.22], [-2.59, 6.73, 16.42], [-0.44, 6.23, 17.11], [-2.63, 10.8, 16.93], [-1.78, 8.33, 17.87], [-4.8, 4.09, 18.0], [-4.22, 8.06, 18.4], [-6.1, 6.06, 6.5], [0.48, 5.53, 7.08], [1.74, 3.65, 7.06], [-4.86, 9.35, 7.72], [-7.01, 7.71, 7.89], [2.65, 5.31, 8.64], [-4.78, 7.2, 8.4], [0.41, 4.65, 9.15], [-6.16, 9.26, 9.51], [0.47, 2.43, 10.11], [-6.97, 6.78, 10.08], [-4.84, 6.19, 10.76], [1.73, 4.64, 11.0], [-6.1, 8.39, 11.64], [-4.79, 10.25, 11.63], [0.41, 1.55, 12.21], [-6.15, 6.19, 12.6], [0.45, 5.54, 13.2], [1.76, 3.68, 13.18], [-4.83, 9.27, 13.79], [-7.01, 7.75, 14.03], [2.62, 5.3, 14.66], [-4.76, 7.14, 14.73], [0.36, 4.67, 15.4], [-6.17, 9.33, 15.62], [0.48, 2.44, 16.15], [-6.92, 6.76, 16.22], [-4.83, 6.19, 16.91], [1.76, 4.63, 17.09], [-6.19, 8.43, 17.65], [-4.75, 10.4, 17.76], [0.49, 1.29, 18.17], [2.65, 6.06, 6.5], [-3.89, 5.53, 7.08], [-2.64, 3.65, 7.06], [-0.49, 3.16, 7.72], [1.75, 7.71, 7.89], [-1.72, 5.31, 8.64], [-0.4, 1.01, 8.4], [-3.97, 4.65, 9.15], [-1.78, 3.07, 9.51], [0.47, 8.62, 10.11], [1.78, 6.78, 10.08], [3.91, 6.19, 10.76], [-2.65, 4.64, 11.0], [-1.72, 2.2, 11.64], [-0.41, 4.06, 11.63], [0.41, 7.74, 12.21], [2.6, 6.19, 12.6], [-3.9, 5.52, 13.17], [-2.6, 3.67, 13.2], [-0.47, 3.11, 13.81], [1.71, 7.74, 14.08], [-1.73, 5.31, 14.75], [-0.42, 0.98, 14.63], [-3.98, 4.62, 15.32], [-1.73, 3.09, 15.71], [0.48, 8.59, 16.34], [1.78, 6.76, 16.43], [3.94, 6.2, 16.64], [-2.69, 4.54, 17.11], [-1.59, 2.32, 17.85], [-1.1, 4.65, 18.83], [0.7, 7.79, 18.58], [2.94, 6.45, 31.9], [-3.08, 8.38, 30.66], [-5.27, 9.93, 30.77], [-3.04, 10.68, 29.52], [3.56, 6.01, 29.43], [-5.21, 9.9, 28.21], [-3.04, 8.36, 28.13], [3.52, 6.04, 26.81], [-3.04, 10.68, 26.84], [-3.04, 8.36, 25.51], [-5.23, 9.91, 25.51], [-3.01, 10.66, 24.25], [3.53, 6.02, 24.18], [-5.24, 9.91, 22.88], [-3.03, 8.34, 22.92], [3.48, 6.04, 21.54], [-3.17, 10.73, 21.69], [-2.98, 8.29, 20.49], [-5.14, 9.74, 20.0], [3.03, 6.12, 18.99], [-1.43, 9.54, 31.9], [1.3, 5.29, 30.66], [-0.89, 6.84, 30.77], [1.33, 7.58, 29.52], [-0.82, 9.1, 29.43], [-0.84, 6.8, 28.21], [1.34, 5.26, 28.13], [-0.85, 9.13, 26.81], [1.33, 7.58, 26.84], [1.34, 5.26, 25.51], [-0.85, 6.81, 25.51], [1.34, 7.58, 24.19], [-0.81, 9.11, 24.13], [-0.85, 6.82, 22.81], [1.3, 5.28, 22.86], [-0.89, 9.24, 21.38], [1.27, 7.68, 21.51], [1.28, 5.41, 20.37], [-0.81, 6.78, 20.01], [-2.49, 10.37, 19.27], [0.75, 3.35, 31.9], [-5.26, 5.29, 30.66], [-7.45, 6.84, 30.77], [-5.23, 7.58, 29.52], [1.37, 2.91, 29.43], [-7.4, 6.8, 28.21], [-5.23, 5.26, 28.13], [1.33, 2.94, 26.81], [-5.23, 7.58, 26.84], [-5.23, 5.26, 25.51], [-7.42, 6.81, 25.51], [-5.24, 7.59, 24.19], [1.32, 2.96, 24.2], [-7.42, 6.83, 22.88], [-5.23, 5.26, 22.88], [1.42, 2.91, 21.59], [-5.21, 7.57, 21.53], [-5.15, 5.45, 20.32], [-7.39, 6.78, 20.2], [0.84, 3.4, 19.09], [-3.62, 6.45, 31.9], [-0.89, 2.2, 30.66], [-3.08, 3.74, 30.77], [-0.86, 4.49, 29.52], [-3.0, 6.01, 29.43], [-3.03, 3.71, 28.21], [-0.85, 2.17, 28.13], [-3.04, 6.04, 26.81], [-0.85, 4.49, 26.84], [-0.85, 2.17, 25.51], [-3.04, 3.72, 25.51], [-0.87, 4.5, 24.15], [-3.04, 6.03, 24.2], [-3.03, 3.72, 22.85], [-0.86, 2.17, 22.86], [-2.99, 5.96, 21.58], [-0.86, 4.41, 21.4], [-0.97, 2.1, 20.31], [-3.07, 3.59, 19.78], [-3.17, 6.15, 18.97]], "relaxed_positions_A": [[-1.73, 6.06, 6.5], [-3.89, 11.71, 7.08], [-2.64, 9.84, 7.06], [-0.49, 9.35, 7.72], [-2.63, 7.71, 7.89], [-6.1, 5.31, 8.64], [-0.4, 7.2, 8.4], [-3.97, 10.84, 9.15], [-1.78, 9.26, 9.51], [-3.91, 8.62, 10.11], [-2.6, 6.78, 10.08], [-0.47, 6.19, 10.76], [-2.65, 10.83, 11.0], [-1.72, 8.39, 11.64], [-4.79, 4.06, 11.63], [-3.97, 7.74, 12.21], [-1.78, 6.19, 12.6], [-3.91, 11.73, 13.14], [-2.59, 9.85, 13.19], [-0.45, 9.27, 13.85], [-2.64, 7.72, 14.11], [-6.06, 5.28, 14.69], [-0.39, 7.14, 14.83], [-3.99, 10.83, 15.22], [-1.73, 9.2, 15.73], [-3.93, 8.64, 16.25], [-2.6, 6.74, 16.42], [-0.47, 6.25, 17.13], [-2.64, 10.8, 16.94], [-1.76, 8.34, 17.9], [-4.78, 4.11, 18.04], [-4.2, 8.05, 18.42], [-6.1, 6.06, 6.5], [0.48, 5.53, 7.08], [1.74, 3.65, 7.06], [-4.86, 9.35, 7.72], [-7.01, 7.71, 7.89], [2.65, 5.31, 8.64], [-4.78, 7.2, 8.4], [0.41, 4.65, 9.15], [-6.16, 9.26, 9.51], [0.47, 2.43, 10.11], [-6.97, 6.78, 10.08], [-4.84, 6.19, 10.76], [1.73, 4.64, 11.0], [-6.1, 8.39, 11.64], [-4.79, 10.25, 11.63], [0.41, 1.55, 12.21], [-6.15, 6.19, 12.6], [0.45, 5.55, 13.21], [1.76, 3.69, 13.19], [-4.83, 9.27, 13.8], [-7.01, 7.75, 14.05], [2.6, 5.31, 14.7], [-4.77, 7.15, 14.73], [0.35, 4.67, 15.39], [-6.16, 9.32, 15.64], [0.46, 2.44, 16.22], [-6.93, 6.76, 16.22], [-4.84, 6.19, 16.93], [1.73, 4.61, 17.12], [-6.19, 8.42, 17.68], [-4.75, 10.41, 17.81], [0.5, 1.24, 18.23], [2.65, 6.06, 6.5], [-3.89, 5.53, 7.08], [-2.64, 3.65, 7.06], [-0.49, 3.16, 7.72], [1.75, 7.71, 7.89], [-1.72, 5.31, 8.64], [-0.4, 1.01, 8.4], [-3.97, 4.65, 9.15], [-1.78, 3.07, 9.51], [0.47, 8.62, 10.11], [1.78, 6.78, 10.08], [3.91, 6.19, 10.76], [-2.65, 4.64, 11.0], [-1.72, 2.2, 11.64], [-0.41, 4.06, 11.63], [0.41, 7.74, 12.21], [2.6, 6.19, 12.6], [-3.91, 5.53, 13.18], [-2.6, 3.67, 13.21], [-0.47, 3.11, 13.82], [1.71, 7.74, 14.11], [-1.74, 5.31, 14.77], [-0.41, 0.98, 14.65], [-3.98, 4.62, 15.33], [-1.74, 3.08, 15.73], [0.48, 8.59, 16.41], [1.78, 6.75, 16.46], [3.95, 6.19, 16.68], [-2.69, 4.55, 17.13], [-1.58, 2.36, 17.9], [-1.09, 4.65, 18.85], [0.72, 7.78, 18.66], [2.94, 6.43, 31.95], [-3.08, 8.37, 30.71], [-5.27, 9.91, 30.82], [-3.05, 10.66, 29.57], [3.55, 5.99, 29.48], [-5.22, 9.88, 28.25], [-3.05, 8.34, 28.18], [3.52, 6.02, 26.86], [-3.05, 10.66, 26.89], [-3.05, 8.34, 25.56], [-5.23, 9.89, 25.56], [-3.02, 10.65, 24.29], [3.52, 6.01, 24.22], [-5.24, 9.9, 22.94], [-3.04, 8.34, 22.97], [3.48, 6.03, 21.54], [-3.18, 10.71, 21.72], [-2.97, 8.3, 20.52], [-5.15, 9.76, 20.04], [2.93, 6.14, 18.98], [-1.44, 9.52, 31.95], [1.29, 5.27, 30.71], [-0.9, 6.82, 30.82], [1.33, 7.57, 29.57], [-0.82, 9.09, 29.48], [-0.84, 6.79, 28.25], [1.33, 5.25, 28.18], [-0.86, 9.11, 26.86], [1.33, 7.57, 26.89], [1.33, 5.25, 25.56], [-0.86, 6.79, 25.56], [1.33, 7.57, 24.23], [-0.83, 9.1, 24.18], [-0.88, 6.8, 22.85], [1.3, 5.26, 22.92], [-0.88, 9.2, 21.43], [1.28, 7.65, 21.55], [1.27, 5.36, 20.42], [-0.83, 6.78, 20.06], [-2.49, 10.37, 19.29], [0.75, 3.34, 31.95], [-5.27, 5.27, 30.71], [-7.46, 6.82, 30.82], [-5.24, 7.57, 29.57], [1.37, 2.9, 29.48], [-7.41, 6.79, 28.25], [-5.23, 5.25, 28.18], [1.33, 2.93, 26.86], [-5.24, 7.57, 26.89], [-5.23, 5.25, 25.56], [-7.42, 6.79, 25.56], [-5.24, 7.57, 24.24], [1.31, 2.95, 24.25], [-7.44, 6.8, 22.96], [-5.23, 5.24, 22.91], [1.4, 2.9, 21.61], [-5.22, 7.59, 21.58], [-5.17, 5.46, 20.34], [-7.36, 6.76, 20.27], [0.85, 3.38, 19.1], [-3.63, 6.43, 31.95], [-0.89, 2.18, 30.71], [-3.08, 3.72, 30.82], [-0.86, 4.47, 29.57], [-3.01, 5.99, 29.48], [-3.03, 3.69, 28.25], [-0.86, 2.15, 28.18], [-3.05, 6.02, 26.86], [-0.86, 4.47, 26.89], [-0.86, 2.15, 25.56], [-3.05, 3.7, 25.56], [-0.88, 4.48, 24.2], [-3.06, 6.01, 24.24], [-3.03, 3.71, 22.92], [-0.85, 2.15, 22.91], [-3.03, 5.95, 21.61], [-0.86, 4.42, 21.46], [-0.97, 2.08, 20.35], [-3.05, 3.58, 19.86], [-3.18, 6.14, 18.99]], "largest_force_eV_per_A": 0.03}, "notes_on_the_results": {"warnings": ["The joined cell has rearranged, moving an atom of Si in CoSi by 1.4 Å and an atom of Rh in VRh₃ by 2.1 Å, and another search could end elsewhere.", "Alone, the slab of VRh₃ has rearranged, moving an atom of Rh by 2.3 Å, much as in the joined cell. Its bare levels are that slab's, and the work is measured against it."]}, "run_times": ["structure search with the learned potential PET-MAD and D3 (176 atoms): 476 s on 16 vCPUs (AMD EPYC).", "r²SCAN+rVV10 relaxation of a slab in our DFT code, 7 runs (80 to 176 atoms): 43 to 548 s each on 16 vCPUs (AMD EPYC).", "r²SCAN+rVV10 single point of a slab in our DFT code, 3 runs (176 atoms): 232 to 315 s each on 60 vCPUs (Intel Xeon).", "r²SCAN+rVV10 single point of a slab in our DFT code, 4 runs (80 to 96 atoms): 55 to 135 s each on 16 vCPUs (AMD EPYC, Intel Xeon)."]}